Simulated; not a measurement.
{"formula": "PdTiSe2", "space_group": "C2/m", "property": "band gap", "method": {"name": "HSE06, without phonons or spin–orbit coupling, but for the values that name the coupling", "program": "dft", "known_error": "In our tests on nine compounds of Pd, Pt or Ir without moments, none an oxide, fluoride or chloride, HSE06 missed the measured gap by 0.3 eV on average, either way."}, "notes": ["HSE06's band edges were sought on its k-mesh, at points where the ground state's bands lie at or near their edges, and where its own levels pointed to a narrower gap. So a place that symmetry doesn't fix is usually taken from those bands, and is only rough.", "Coordinates of k are in the reciprocal axes of the conventional cell."], "values": {"band_gap_eV": 1.12, "gap_type": "indirect", "valence_top_at": "near k = (0.77, 0.4, 0.33)", "conduction_bottom_at": "near k = (0.29, 0.45, 0.48)", "least_direct_gap_eV": 1.19, "least_direct_gap_at": "near k = (0.78, 0.43, 0.4)", "band_gap_with_spin_orbit_eV": 1.12}, "structure": {"cell": {"a": 15.15, "b": 3.512, "c": 6.545, "beta": 94.9}, "sites": [["Pd", "4i", 0.1923, 0, 0.0921], ["Ti", "4i", 0.3449, 0, 0.589], ["Se", "4i", 0.0538, 0, 0.259], ["Se", "4i", 0.1903, 0, 0.7033]], "relaxed_in": "r²SCAN+rVV10", "starting_structure": "a calculated one from the Alexandria database"}, "ground_state": {"method": "r²SCAN+rVV10", "program": "dft", "energy_above_hull_meV_per_atom": 149, "band_gap_eV": 0.59, "magnetic_order": "none"}, "notes_on_the_results": {"notes": ["At their nearest, the two edges' k-points lie 0.25 Å⁻¹ apart.", "Spin–orbit coupling doesn't change the gap in r²SCAN on this structure, and so is taken not to change HSE06's."]}, "run_times": {"this_property": ["HSE06 single point with band energies (8 atoms, 96 k-points, bands at 10 k-points): 30 s on 16 vCPUs (AMD EPYC).", "r²SCAN single point, 2 runs (8 atoms): 7 s (60 k-points) and 16 s (240 k-points) on 4 vCPUs (AMD EPYC).", "r²SCAN single point with band energies (8 atoms, 144 k-points, bands at 227 k-points): 10 s on 16 vCPUs (AMD EPYC).", "r²SCAN single point with band energies, 2 runs (8 atoms, 144 k-points): 12 s (bands at 41 k-points) and 13 s (bands at 15 k-points) on 4 vCPUs (AMD EPYC).", "r²SCAN+SOC single point with band energies (8 atoms, 96 k-points, with a search for the band edges over many further k-points): 16 s on 16 vCPUs (AMD EPYC).", "Together these used 18 vCPU-minutes.", "Of these, the runs added for a study of the band edges with spin–orbit coupling (methods run: r²SCAN, r²SCAN+SOC) used 10 vCPU-minutes.", "A calculation may also rest on runs that weren't added for it."]}}